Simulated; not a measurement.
{"material": "amorphous SiO₂/largely crystalline HfO₂ with an oxide layer of 75% Eu and 25% Ga", "family": "dipole layers between amorphous silica and largely crystalline hafnia", "design": {"dopant": "Ga", "codopant": "Eu", "share": 75}, "added_cations_1e14_per_cm2": {"Eu": 5.44, "Ga": 1.81}, "method": "Learned potentials made this structure. NEP89 quenched the two films, and PET-MAD relaxed them, and then, with every mass set to 25 u, melted the middle of the stack at 5000 K, held it at 3200 K for 4.5 ps, cooled it to 1400 K in 9 ps and then to 100 K, and relaxed it. r²SCAN in VASP at 420 eV (PAW, Γ point, dipole correction) then relaxed it for up to 12 steps, towards 0.12 eV/Å. Atoms tagged 0 stayed where the potentials put them, and those tagged 2 moved as one body. A threshold shift is the vacuum step of a blank, which is the same stack with a layer of HfO₂, less this stack's. The learned potential is poor for open 4f shells, so it melted Y in place of Eu, and only the DFT relaxation tells the two apart. There Eu is trivalent, with its 4f electrons held in the core, so their levels are left out of the gap. Our DFT code has no PAW file of Eu, Gd or Yb with 4f in the core, so VASP calculated these cells. The undoped ones are our DFT code's.", "check_against_measurements": "This method missed its check: for six elements, differences between mean shifts were 0.32 V off, where 0.25 was allowed and predicting no change gives 0.44. That supports a large change's direction, and not its size. The other quantities are unchecked. No measured shift was compared for Eu. No measured shift was compared for Ga.", "limits": "There is no silicon channel, gate metal or fixed charge, and the layer was put at the interface by hand. The potentials have no explicit long-range electrostatics. PET-MAD's energies favour large dipoles more than r²SCAN's do, so it probably exaggerates differences between layers. The slab's free faces can set its gap. The melt's height is fixed by an assumed volume for each oxide, which the added thickness mostly repeats.", "note": "This is one small glass. Its step scatters from glass to glass by 0.6 to 1.2 V, depending on the layer, so only the mean of many is a prediction. A state's shares are of its weight inside VASP's PAW spheres, and another division would give other shares.", "zero_of_the_shifts": "The blank only adds HfO₂ to HfO₂, which should shift nothing, yet its vacuum step lies 0.26 ± 0.05 V from that of the stack with no layer, for an unknown cause. So the zero of these shifts is unsure by about that much, and those from the blank were mostly more negative than the measured ones.", "threshold_shift_of_all_cells_V": {"mean": -0.338, "standard_error": 0.074, "cells": 128, "mean_from_the_stack_with_no_layer": -0.073}, "r2SCAN": {"vacuum_step_hafnia_less_silica_eV": -0.911, "slab_gap_eV": 4.077, "highest_filled_state_shares": {"O": 0.85, "Si": 0.0, "Hf": 0.03, "Ga": 0.01, "Eu": 0.11}, "lowest_empty_state_shares": {"O": 0.16, "Si": 0.0, "Hf": 0.82, "Ga": 0.0, "Eu": 0.02}, "threshold_shift_V": -0.385, "largest_force_left_eV_per_angstrom": 0.542, "dopants": {"Eu": {"effective_coordination_number": 5.67, "oxygen_bond_angstrom": 2.318, "share_of_its_oxygens_on_Si": 0.28, "share_of_its_oxygens_on_Hf": 0.6}, "Ga": {"effective_coordination_number": 4.05, "oxygen_bond_angstrom": 1.878, "share_of_its_oxygens_on_Si": 0.78, "share_of_its_oxygens_on_Hf": 0.0}}, "Si_O_Si_bridges": 44, "oxygens_on_one_Si": 8, "O_O_bonds": 0}, "structure_from_the_learned_potentials": {"cell_angstrom": [10.5, 10.5, 29.0], "elements": "O O Si O O O O Si O O O Si O O O Si O Si Si O O O O O O O Si O Si Si O O O Si O O Si O Si O Si O O O O Si O O Si O Si O O O O Si O O Si O O Si Si O O Si Si O Si Si O O O O Hf O O O O O O O O O Hf Hf O Hf Hf O O Hf O Hf O O O Hf O Hf Hf O O O O O O Hf Hf O O O Hf Hf O O Hf O Hf O O Hf O O O Hf O O O O Hf Hf O Hf O O O Hf O O O O Hf Hf Ga O O Eu Ga O O O O O Eu Eu O O O Eu Eu O O Eu", "tags": "10001001100001100100101100100110101011111001100111110011100001001111001122121112221222121112211211212121222122111212121122221221111222112111212111111111111111111111", "positions_angstrom": [[6.526, 9.134, 9.737], [10.329, 9.98, 5.398], [3.38, 1.358, 6.101], [6.757, 5.049, 8.295], [0.729, 9.518, 9.954], [6.169, 8.656, 5.598], [4.841, 9.188, 7.78], [4.753, 8.72, 11.989], [2.383, 5.574, 11.897], [3.032, 5.545, 5.173], [8.821, 7.913, 5.474], [7.364, 7.682, 6.142], [7.902, 3.769, 6.326], [8.123, 6.982, 10.117], [3.033, 2.146, 10.283], [0.332, 0.782, 6.217], [10.494, 8.426, 7.507], [4.136, 2.086, 9.107], [10.331, 9.633, 8.596], [9.469, 2.91, 8.322], [9.266, 4.586, 10.421], [4.723, 3.605, 8.922], [4.596, 5.709, 10.291], [5.228, 0.908, 9.412], [10.488, 4.592, 6.618], [1.016, 7.548, 5.208], [10.228, 3.628, 9.597], [3.54, 8.05, 5.836], [9.413, 3.357, 6.762], [4.064, 5.716, 11.827], [10.492, 5.104, 14.093], [0.295, 0.471, 7.82], [0.419, 2.581, 10.602], [10.304, 8.426, 5.876], [3.857, 7.314, 12.274], [1.853, 0.997, 5.781], [0.867, 9.721, 11.559], [4.641, 4.844, 13.027], [1.949, 7.146, 12.588], [8.399, 5.853, 12.504], [1.798, 2.13, 11.338], [9.912, 2.078, 5.894], [6.963, 6.157, 5.838], [6.765, 4.657, 10.78], [0.918, 4.608, 9.087], [3.625, 4.202, 5.939], [1.872, 6.428, 7.339], [4.794, 9.692, 13.313], [7.776, 8.299, 9.236], [4.209, 9.3, 10.557], [5.712, 4.739, 9.542], [1.513, 0.654, 11.879], [3.558, 1.579, 7.708], [3.666, 2.724, 5.25], [0.344, 6.844, 12.179], [5.144, 9.776, 9.292], [1.969, 8.704, 12.138], [4.324, 0.111, 5.634], [2.386, 6.914, 5.855], [5.187, 4.408, 6.307], [7.48, 7.823, 7.741], [9.422, 9.215, 13.937], [4.714, 9.126, 6.179], [2.556, 3.998, 7.163], [10.014, 9.566, 12.461], [9.763, 6.312, 13.242], [8.112, 5.571, 10.932], [2.197, 2.986, 12.654], [6.7, 4.818, 6.684], [1.29, 4.928, 7.575], [9.414, 7.58, 14.226], [8.856, 9.499, 9.188], [6.393, 5.725, 23.762], [1.143, 8.479, 22.002], [2.806, 3.192, 18.596], [1.135, 5.752, 21.811], [7.872, 9.74, 14.018], [9.764, 1.814, 19.582], [9.948, 7.056, 20.095], [4.647, 8.481, 21.99], [4.645, 0.506, 21.805], [6.393, 0.475, 23.758], [6.474, 4.933, 20.133], [2.89, 5.727, 23.756], [9.896, 9.599, 22.299], [8.141, 1.762, 23.395], [2.862, 1.836, 20.061], [8.142, 7.011, 23.392], [1.103, 0.635, 19.712], [2.624, 9.344, 16.236], [7.811, 2.164, 17.794], [4.643, 1.764, 23.389], [4.642, 3.23, 22.0], [4.487, 0.578, 19.622], [4.539, 4.254, 18.312], [9.893, 8.164, 23.827], [8.704, 4.718, 17.897], [7.924, 0.921, 19.644], [6.391, 8.166, 23.814], [4.592, 5.752, 19.652], [4.643, 7.016, 23.384], [6.546, 9.619, 16.501], [6.391, 2.916, 23.823], [6.117, 1.837, 19.557], [1.139, 3.227, 21.999], [9.89, 5.722, 23.762], [8.149, 8.476, 22.002], [9.804, 8.532, 18.736], [9.888, 4.346, 22.292], [9.889, 2.914, 23.82], [3.07, 6.756, 16.857], [2.826, 6.993, 19.603], [8.316, 5.69, 19.59], [2.889, 4.347, 22.292], [9.966, 9.824, 20.251], [2.896, 8.166, 23.813], [2.696, 8.434, 18.043], [9.896, 0.474, 23.771], [9.837, 3.064, 17.944], [2.758, 4.529, 20.167], [2.89, 2.915, 23.819], [2.896, 9.599, 22.288], [8.148, 0.5, 21.814], [4.644, 5.751, 21.807], [9.963, 4.516, 20.161], [1.141, 1.763, 23.391], [2.897, 0.475, 23.756], [2.612, 4.348, 15.081], [5.41, 7.089, 18.525], [6.404, 9.815, 20.046], [5.862, 2.849, 17.375], [6.393, 4.348, 22.294], [8.139, 3.223, 21.999], [1.14, 7.013, 23.391], [8.386, 10.055, 18.187], [1.316, 1.896, 18.021], [8.14, 5.75, 21.81], [1.087, 5.882, 19.66], [5.973, 1.617, 15.694], [2.768, 9.797, 20.083], [1.138, 0.504, 21.81], [0.951, 9.778, 18.156], [6.399, 9.599, 22.289], [6.462, 8.74, 18.243], [1.702, 4.544, 13.487], [4.181, 1.767, 17.827], [0.722, 7.24, 17.914], [4.378, 6.026, 15.288], [6.483, 8.582, 13.803], [3.106, 1.293, 15.118], [6.238, 8.05, 12.067], [5.362, 4.126, 15.857], [10.077, 9.985, 15.184], [9.915, 2.054, 16.241], [1.276, 0.622, 16.111], [4.532, 10.156, 15.654], [4.478, 9.59, 18.154], [8.056, 7.454, 18.489], [1.172, 4.498, 17.978], [4.273, 2.886, 14.397], [1.222, 5.952, 16.146], [5.639, 7.66, 15.053], [2.134, 6.793, 14.163], [8.092, 0.63, 16.075]]}, "structure_after_r2SCAN": {"cell_angstrom": [10.5, 10.5, 29.0], "elements": "O O Si O O O O Si O O O Si O O O Si O Si Si O O O O O O O Si O Si Si O O O Si O O Si O Si O Si O O O O Si O O Si O Si O O O O Si O O Si O O Si Si O O Si Si O Si Si O O O O Hf O O O O O O O O O Hf Hf O Hf Hf O O Hf O Hf O O O Hf O Hf Hf O O O O O O Hf Hf O O O Hf Hf O O Hf O Hf O O Hf O O O Hf O O O O Hf Hf O Hf O O O Hf O O O O Hf Hf Ga O O Eu Ga O O O O O Eu Eu O O O Eu Eu O O Eu", "tags": "10001001100001100100101100100110101011111001100111110011100001001111001122121112221222121112211211212121222122111212121122221221111222112111212111111111111111111111", "positions_angstrom": [[6.519, 9.211, 9.744], [10.329, 9.98, 5.398], [3.38, 1.358, 6.101], [6.757, 5.049, 8.295], [0.74, 9.473, 9.926], [6.169, 8.656, 5.598], [4.841, 9.188, 7.78], [4.622, 8.592, 11.796], [2.273, 5.504, 11.64], [3.032, 5.545, 5.173], [8.821, 7.913, 5.474], [7.364, 7.682, 6.142], [7.902, 3.769, 6.326], [8.098, 7.022, 10.098], [2.955, 2.157, 10.253], [0.332, 0.782, 6.217], [10.494, 8.426, 7.507], [4.097, 2.106, 9.117], [10.331, 9.633, 8.596], [9.469, 2.91, 8.322], [9.192, 4.613, 10.39], [4.723, 3.605, 8.922], [4.548, 5.791, 10.097], [5.172, 0.921, 9.454], [10.488, 4.592, 6.618], [1.016, 7.548, 5.208], [10.185, 3.66, 9.601], [3.54, 8.05, 5.836], [9.413, 3.357, 6.762], [3.947, 5.65, 11.615], [10.443, 4.947, 13.842], [0.295, 0.471, 7.82], [0.347, 2.605, 10.606], [10.304, 8.426, 5.876], [3.649, 7.251, 12.05], [1.853, 0.997, 5.781], [0.789, 9.706, 11.529], [4.519, 4.661, 12.704], [1.858, 7.078, 12.358], [8.308, 5.892, 12.471], [1.724, 2.137, 11.325], [9.912, 2.078, 5.894], [6.963, 6.157, 5.838], [6.698, 4.696, 10.757], [0.885, 4.623, 9.078], [3.625, 4.202, 5.939], [1.872, 6.428, 7.339], [4.736, 9.635, 13.038], [7.75, 8.34, 9.233], [4.095, 9.209, 10.386], [5.681, 4.771, 9.501], [1.398, 0.654, 11.838], [3.558, 1.579, 7.708], [3.666, 2.724, 5.25], [0.242, 6.802, 11.927], [5.119, 9.798, 9.267], [1.846, 8.699, 12.182], [4.324, 0.111, 5.634], [2.386, 6.914, 5.855], [5.187, 4.408, 6.307], [7.48, 7.823, 7.741], [9.302, 9.064, 13.786], [4.714, 9.126, 6.179], [2.556, 3.998, 7.163], [9.88, 9.504, 12.328], [9.77, 6.219, 13.076], [8.039, 5.607, 10.898], [2.14, 2.978, 12.628], [6.7, 4.818, 6.684], [1.29, 4.928, 7.575], [9.578, 7.46, 14.167], [8.846, 9.525, 9.164], [5.993, 5.707, 23.443], [0.743, 8.461, 21.682], [2.441, 3.188, 18.299], [0.735, 5.734, 21.491], [7.711, 9.383, 13.811], [9.403, 1.806, 19.317], [9.561, 7.039, 19.828], [4.247, 8.463, 21.67], [4.246, 0.488, 21.485], [5.994, 0.457, 23.438], [6.061, 4.938, 19.805], [2.491, 5.709, 23.436], [9.496, 9.581, 21.98], [7.742, 1.744, 23.075], [2.472, 1.829, 19.773], [7.742, 6.993, 23.072], [0.693, 0.68, 19.426], [2.216, 9.335, 16.047], [7.515, 2.111, 17.597], [4.243, 1.746, 23.069], [4.242, 3.212, 21.68], [4.102, 0.56, 19.337], [4.133, 4.317, 17.892], [9.493, 8.146, 23.507], [8.321, 4.726, 17.613], [7.592, 0.858, 19.379], [5.991, 8.149, 23.494], [4.192, 5.745, 19.332], [4.243, 6.998, 23.064], [6.274, 9.368, 16.179], [5.991, 2.898, 23.504], [5.755, 1.776, 19.281], [0.739, 3.209, 21.679], [9.49, 5.704, 23.443], [7.749, 8.458, 21.682], [9.397, 8.522, 18.496], [9.488, 4.328, 21.972], [9.49, 2.896, 23.5], [2.65, 6.829, 16.774], [2.481, 7.004, 19.376], [7.936, 5.673, 19.301], [2.49, 4.329, 21.972], [9.512, 9.848, 19.965], [2.496, 8.148, 23.493], [2.25, 8.518, 17.864], [9.496, 0.456, 23.451], [9.466, 3.08, 17.68], [2.433, 4.529, 19.849], [2.491, 2.898, 23.499], [2.496, 9.581, 21.968], [7.749, 0.482, 21.494], [4.244, 5.733, 21.487], [9.583, 4.508, 19.852], [0.741, 1.745, 23.071], [2.498, 0.457, 23.436], [2.632, 4.328, 15.085], [5.071, 6.918, 17.975], [6.026, 9.772, 19.77], [5.585, 2.704, 17.196], [5.993, 4.33, 21.974], [7.74, 3.205, 21.68], [0.74, 6.995, 23.071], [7.976, 10.0, 17.918], [0.924, 1.955, 17.766], [7.74, 5.732, 21.49], [0.717, 5.896, 19.382], [5.665, 1.418, 15.602], [2.375, 9.797, 19.767], [0.739, 0.486, 21.49], [0.515, 9.819, 17.927], [6.0, 9.581, 21.969], [6.077, 8.677, 17.958], [1.799, 4.611, 13.425], [3.791, 1.759, 17.604], [0.34, 7.286, 17.716], [4.415, 5.863, 15.896], [6.267, 8.31, 13.645], [2.89, 1.213, 14.803], [6.033, 7.783, 11.888], [5.491, 3.938, 15.675], [9.818, 9.97, 15.0], [9.554, 2.12, 15.969], [1.002, 0.72, 15.81], [4.198, 9.951, 15.312], [4.143, 9.528, 17.907], [7.663, 7.43, 18.273], [0.802, 4.525, 17.732], [4.186, 2.831, 14.167], [0.884, 6.014, 15.903], [5.135, 7.541, 14.765], [1.963, 6.607, 13.912], [7.799, 0.538, 15.82]]}, "run_times": ["melt and quench of 2 cells with the learned potential PET-MAD, 64 runs (164 atoms): 2,820 to 4,438 s each on 4 vCPUs (AMD EPYC, Intel Xeon).", "r²SCAN relaxation in VASP, 128 runs (164 atoms): 998 to 4,667 s each on 16 vCPUs (AMD EPYC, Intel Xeon).", "HSE06 single point in VASP, 4 runs (164 atoms): 1,735 to 1,908 s each on 16 vCPUs (AMD EPYC, Intel Xeon)."]}